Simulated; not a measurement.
{"formula": "ScPd", "space_group": "Pm-3m", "property": "relaxed structure and ground state", "method": {"name": "rev-vdW-DF2", "program": "VASP 6.6.1", "in_general": "The crystal is relaxed with density functional theory in VASP, a plane-wave PAW code, using rev-vdW-DF2, a nonlocal van der Waals functional, with spin. DFT starts from a learned potential's guess (PET-MAD or PET-OMat) where that lies near the starting structure, and from the starting structure too where the guess goes far. A few collinear magnetic orders are tried wherever a moment survives, and the relaxation keeps the starting symmetry unless such an order lowers it. All this is at 0 K, for perfectly ordered crystals, without zero-point energy, spin–orbit coupling or a Hubbard U. VASP gives the energies, forces and stresses, and our own optimiser moves the atoms and the cell, with the stress corrected for the finite cutoff."}, "structure": {"cell": {"a": 3.286}, "sites": [["Sc", "1a", 0, 0, 0], ["Pd", "1b", 0.5, 0.5, 0.5]], "relaxed_in": "rev-vdW-DF2", "starting_structure": "a measured one from the Crystallography Open Database", "before_relaxation": {"space_group": "Pm-3m", "cell": {"a": 3.283}, "sites": [["Sc", "1a", 0, 0, 0], ["Pd", "1b", 0.5, 0.5, 0.5]]}}, "values": {"volume_Å3_per_atom": 17.75, "density_g_per_cm3": 7.08, "formation_energy_eV_per_atom": -0.923, "band_gap_eV": 0.0, "magnetic_order": "none"}, "measured": ["Measured at an unlisted temperature: a = 3.283 Å (Transactions of the Metallurgical Society of AIME 224, 1082, 1962; COD 1523179). The relaxed volume is 0.3% larger."], "notes_on_the_results": {"notes": ["Relaxed ScPd: space group Pm-3m, 2 atoms in the primitive cell, 17.75 Å³ per atom, 7.08 g/cm³", "Neighbours: Sc has 8 Pd at 2.85 Å and 6 Sc at 3.29 Å. Pd has 8 Sc at 2.85 Å and 6 Pd at 3.29 Å.", "Formation energy: −0.923 eV per atom, from hcp Sc (space group P6_3/mmc) and fcc Pd (space group Fm-3m, ferromagnetic in rev-vdW-DF2, unlike the real metal).", "Magnetism: no moments. No lower state came from starting with parallel spins.", "Band gap (rev-vdW-DF2): none, so it is a metal. The density of states at the Fermi level, averaged over about 0.1 eV, is 0.68 per eV per atom."]}, "run_times": {"this_calculation": ["VASP, rev-vdW-DF2 single point, 3 runs (2 atoms, light settings): from 15 s (1,024 k-points) to 19 s (1,024 k-points, spin-polarised) on 16 vCPUs, summing to 53 s.", "The learned potential PET-OMat, finite-difference Hessian to precondition DFT's relaxation, 2 runs (2 atoms): 8 to 9 s each on 4 vCPUs (AMD EPYC).", "VASP, rev-vdW-DF2 relaxation, 2 runs (2 atoms, 3 steps): 34 s (1,372 k-points) and 59 s (3,456 k-points) on 16 vCPUs.", "VASP, rev-vdW-DF2 single point with band energies (2 atoms, 1,372 k-points, bands at 118 k-points): 19 s on 16 vCPUs (AMD EPYC).", "Together these used 45 vCPU-minutes."]}}